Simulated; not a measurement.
{"formula": "NdCo4B", "space_group": "P6/mmm", "property": "magnetic moments under pressure", "method": {"name": "r²SCAN, from cells of slightly less and more volume with the shape and atoms relaxed, at 0 K", "program": "our DFT code", "known_error": "In our tests of r²SCAN on three strongly magnetic metals, the net moment's fall with pressure was within 12% of the measured one in two of them, but three times too small in YFe₂, and in 29 crystals whose d ln m/d ln V was 1 or more, another meta-GGA found no magnetic order in half, and typically differed by a factor of two in the rest; none of those tests used our PAW files with 4f in the core."}, "notes": ["The remaining notes are on the crystal's structure and ground state.", "Nd is calculated as trivalent, with its 4f electrons held in the core, so their moment and levels are left out. Its PAW file is pslibrary's, regenerated with an added f projector that was set by agreement with VASP.", "r²SCAN puts the magnetic metals Cr, Fe and Co too low in energy beside many of their compounds, so one that has been made can seem unstable, most of all where that element is among its competing phases.", "r²SCAN can give a metal moments that are too large, or that the real one lacks, and can choose the wrong order."], "caution": "The crystal's structure or ground state is in some doubt; see the notes after the results.", "values": {"log_moment_slope_with_log_volume": 1.41, "hydrostatic_bulk_modulus_GPa": 153}, "structure": {"cell": {"a": 5.108, "c": 6.777}, "sites": [["Nd", "1a", 0, 0, 0], ["Nd", "1b", 0, 0, 0.5], ["Co", "2c", "1/3", "2/3", 0], ["Co", "6i", 0.5, 0, 0.2872], ["B", "2d", "1/3", "2/3", 0.5]], "relaxed_in": "r²SCAN", "starting_structure": "a measured one from the Crystallography Open Database"}, "ground_state": {"method": "r²SCAN", "program": "our DFT code", "energy_above_hull_meV_per_atom": 77, "magnetic_order_without_4f_moments": "ferromagnetic", "kind_of_order_is_decided_in_this_method": false}, "notes_on_the_results": {"notes": ["With 2% less and more volume (steps of 0.02 in ln V), and the shape and atoms relaxed, in the same magnetic order, the pressure changes by +3.19 and −2.94 GPa, which is a bulk modulus of 153 GPa. Each 1% of volume changes a by 0.35% and c by 0.30%.", "The integral of the spin density's size, which is 1.06 μB per atom, changes by −2.83% when squeezed and by +2.82% when stretched, so d ln m/d ln V is 1.41. The net moment changes by −0.090 and +0.090 μB per formula unit.", "The remaining notes are on the crystal's structure and ground state.", "The magnetic order is undecided, since no other order was obtained on this structure.", "A distortion to a lower symmetry strains the crystal by up to 1.4% and shifts atoms by up to 0.03 Å, which is averaged out in the structure that is given."]}, "run_times": {"this_property": ["Our DFT code, r²SCAN relaxation in a fixed cell, 8 runs (12 atoms, 600 k-points, spin-polarised): from 29 s (2 steps) to 74 s (5 steps) on 16 vCPUs (AMD EPYC), summing to 6.6 min."]}}